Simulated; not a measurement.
{"formula": "LaCo4Sb12", "space_group": "Im-3", "property": "electric field gradients and quadrupole couplings", "method": {"name": "r²SCAN", "program": "dft", "known_error": "In our tests on 74 crystals, none a known magnet or with a U, 83 quadrupole couplings lay typically 10% from the measured ones, but small ones can be far off, and in four salts with nearly degenerate d orbitals Fe's Mössbauer splittings were mostly 1.6 to 3 times too large."}, "notes": ["The gradients are for atoms at rest. Vzz is the tensor's principal value of largest size. A coupling is the size of eQVzz/h, for the isotope's tabulated quadrupole moment Q (Stone, IAEA, INDC(NDS)-0833, 2021).", "Spin–orbit coupling is left out, which can move the gradients at and beside Sb. In our tests it moved some heavy elements' by next to nothing, and Bi's in Bi₂Se₃ by over half.", "The gradients are those of the magnetic state, whose order, uneven filling of the orbitals or slight distortion can give a site a gradient or an asymmetry that the structure's symmetry forbids. Where it makes a site's atoms differ, the largest is given. An NQR line leaves out the hyperfine field of that order, which would split it.", "The remaining notes are on the crystal's structure and ground state.", "r²SCAN puts the magnetic metals Cr, Fe and Co too low in energy beside many of their compounds, so one that has been made can seem unstable, most of all where that element is among its competing phases.", "r²SCAN can give a metal moments that are too large, or that the real one lacks, and can choose the wrong order."], "caution": "Some of these results are doubtful; see the notes after them.", "structure": {"cell": {"a": 9.181}, "sites": [["La", "2a", 0, 0, 0], ["Co", "8c", 0.25, 0.25, 0.25], ["Sb", "24g", 0, 0.1608, 0.3362]], "relaxed_in": "r²SCAN", "starting_structure": "a calculated one from the Alexandria database"}, "values": {"sites": {"La": {"Vzz_1e21_V_per_m2": 0.0}, "Co": {"Vzz_1e21_V_per_m2": 0.09, "asymmetry": 0.0, "isotope": "59Co", "quadrupole_coupling_size_MHz": 0.927, "highest_NQR_line_MHz": 0.199}, "Sb": {"Vzz_1e21_V_per_m2": -13.9, "asymmetry": 0.55, "Vzz_axis": "along ⟨100⟩", "isotope": "121Sb", "quadrupole_coupling_size_MHz": 182, "highest_NQR_line_MHz": 51.9}}}, "ground_state": {"method": "r²SCAN", "program": "dft", "energy_above_hull_meV_per_atom": 77, "magnetic_order": "ferromagnetic"}, "notes_on_the_results": {"notes": ["By Löwdin's projections, Sb's p orbital along the axis of Vzz holds 1.20 electrons, and the two across it 1.06 each on average. These counts move charge from anions to cations, so they compare only between sites with like neighbours, and to about 0.03 electron. In our tests an imbalance of under 0.2 electron followed the gradient poorly.", "At Co, a coarser mesh of k-points may change the gradient by up to a quarter, or by 0.04 × 10²¹ V/m² where it is small."]}, "run_times": {"this_property": ["r²SCAN single point with electric field gradients, 2 runs (17 atoms, spin-polarised): 20 s (256 k-points) and 24 s (8×8×8 k-mesh) on 16 vCPUs (AMD EPYC).", "r²SCAN single point (17 atoms, 256 k-points, spin-polarised): 23 s on 16 vCPUs (AMD EPYC).", "Together these used 18 vCPU-minutes."]}}